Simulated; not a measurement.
{"step": "CH3CCH2* → CH2CCH2* + H*", "face": "β-Mo₂N(001)", "about": "Part of a network of reactions for the thermal atomic layer deposition of Mo2N on itself. The slab was cut from the crystal at rev-vdW-DF2's lattice (a = 4.244, c = 7.987 Å), and is 10.3 Å thick, with its lowest 67% of atoms held and Mo and N outermost. In rev-vdW-DF2 it had the lowest surface energy of 12 endings with the film's own formula, of 8 low-index faces that aren't polar, each in its smallest cell. In rev-vdW-DF2's tests of this slab with Cl, CO and an adatom, a finer k-mesh than the energies' moved an energy of adsorption by up to 0.03 eV (1.3%), a wider cell (where the site was the same) by 0.01 eV (0.4%), and more held layers by 0.01 eV (0.6%), where the percentages are of those energies' mean size. In rev-vdW-DF2 3.5% of the bulk crystal's phonon modes are imaginary, down to 125i cm⁻¹, so it may distort, though this slab didn't. By that functional's static energies this ending would take up more N wherever the film is stable, so a lone fragment here binds to a face that would probably be partly covered. Vibrations are taken on a rigid slab, so by the reduced mass the stretch of a bond to one of its N, other than H's, can be a quarter or more too low. The film is taken to be this form of the crystal, though it may grow in another, or be amorphous.", "method": "Plane-wave PAW DFT in our DFT code. rev-vdW-DF2 made the structures and vibrations, from starts that learned potentials proposed, and r²SCAN+rVV10, optB88-vdW and RPBE are single points on those structures. optB88-vdW is close kin to rev-vdW-DF2, so their agreement shows little, and RPBE has no dispersion, so it binds large fragments too weakly. A star marks what is adsorbed. Each fragment is alone in its cell on a clean face, where a film that grows is crowded and rough. Energies are electronic, with no zero-point energy unless they say so. The slab is Mo72N36, with its lowest 72 atoms held, in a cell of 1.08 nm² by 27.5 Å, with a dipole correction. Its k-mesh is 2×2 shifted for structures and 3×3 shifted for energies, which are extrapolated from a Gaussian smearing of 0.2 eV. Each energy had a search for lower electronic states. rev-vdW-DF2's also tested for a magnet, and the other methods have spin only where it found one. Wavenumbers are with the slab held still, so by the reduced mass the stretch of a bond to one of its atoms is too low, by up to about half where that atom is much the lighter. Reactants and products are each at their lowest found, and apart, from runs that aren't among those timed here. Atoms count as bonded within 1.22 times the sum of their covalent radii plus 0.1 Å, and hollows of different stacking aren't told apart.", "search": "The learned potential PET-MAD began 18 scans and 40 guesses with the bonds half made, and refined the lowest, which it also tried at 24 other places. Another learned potential climbed from 32 copies of the lowest tops. DFT tried 2 of the lowest paths, and a lower one may exist. Moves between sites and conformers are taken to be faster than the step. One calculator jumped between all these structures, which is the likely cause of any warning on its trajectory's energy.", "known_errors": ["Against 15 barriers of small molecules on Ru, Rh, Ir and NiAl, derived from measurements (three are those of functionals that match molecular beams, one of them RPBE), the mean absolute error was 0.41 eV (46% of the mean size) in rev-vdW-DF2, 0.50 (55%) in r²SCAN+rVV10, 0.35 (39%) in optB88-vdW and 0.16 (18%) in RPBE. On average rev-vdW-DF2 put the 7 from the gas 0.56 eV (77%) too low, the 5 splittings on the surface 0.29 eV (31%) too low and the 3 recombinations 0.28 eV (22%) too high. In rev-vdW-DF2, 29 differences between them of over 0.2 eV (0.87 on average) were 58% off, and 86% had the right sign. So rev-vdW-DF2 missed our pass mark (0.2 eV and 25%, with differences under 50% off and 85% right in sign). RPBE met it. Trends between faces are barely tested. No measured case had a halogen, a precursor or a large ligand, or was on Mo or a silicide.", "A random 162 steps were searched again on PET-MAD alone, about three times as hard and from another seed. In rev-vdW-DF2 its top was over 0.1 eV lower (about 14% of a typical barrier) in 24, and that much higher in 11. Only 10 of the lower ones were converged saddles that lead to the products, and those were at most 0.5 eV lower.", "As a test of the program alone, VASP made r²SCAN+rVV10 single points on the same structures for 1099 steps of smaller fragments without spin. Its barriers differed from our DFT code's by a mean 0.004 eV (0.6% of their mean size), and by at most 0.03."], "outcome": "The top is a saddle that was converged on DFT's forces, with a negative curvature along its mode. DFT relaxations from its two sides gave the structures before and after it. Those could stop at 0.05 eV/Å, so either may be a shelf and no true minimum.", "top_above_the_reactants_eV": {"rev-vdW-DF2": 0.25, "r²SCAN+rVV10": 0.27, "optB88-vdW": 0.26, "RPBE": 0.28, "range": "0.03 eV, 11% of their mean size (0.02 eV without RPBE)"}, "reaction_energy_eV": {"rev-vdW-DF2": -0.42, "r²SCAN+rVV10": -0.42, "optB88-vdW": -0.38, "RPBE": -0.33, "range": "0.09 eV, 23% of their mean size (0.04 eV without RPBE)", "signs": "agree"}, "rates": {"about": "By transition-state theory, at kT/h over the highest in free energy of the top and the two sides, with no tunnelling, diffusion or count of equivalent paths. Where two fragments meet, a constant is per site, and is to be multiplied by both coverages. The adsorbate's atoms vibrate harmonically on a rigid slab, with imaginary modes and those under 50 cm⁻¹ raised to that, which understates the entropy of what is loosely bound.", "°C": [200, 300, 400], "forward": {"rev-vdW-DF2_zero_point_change_to_the_top_eV": -0.11, "rev-vdW-DF2_prefactor_over_the_top_at_300_°C_per_s": "7.9e+12", "log10_rate_constant_per_s": {"rev-vdW-DF2": [11.4, 11.7, 12.0], "r²SCAN+rVV10": [11.2, 11.5, 11.8], "optB88-vdW": [11.3, 11.6, 11.9], "RPBE": [11.1, 11.5, 11.7], "range": [0.3, 0.2, 0.3], "range_without_RPBE": [0.2, 0.2, 0.2]}}, "backward": {"rev-vdW-DF2_zero_point_change_to_the_top_eV": 0.04, "rev-vdW-DF2_prefactor_over_the_top_at_300_°C_per_s": "8.1e+12", "log10_rate_constant_per_s": {"rev-vdW-DF2": [5.4, 6.7, 7.7], "r²SCAN+rVV10": [5.2, 6.6, 7.5], "optB88-vdW": [5.6, 6.9, 7.8], "RPBE": [6.0, 7.2, 8.1], "range": [0.8, 0.6, 0.6], "range_without_RPBE": [0.4, 0.3, 0.3]}}}, "in_rev-vdW-DF2": {"apart": {"CH3CCH2*": "C to 2 Mo (×2); H to 1 Mo (×2); C to 1 Mo", "CH2CCH2*": "C to 2 Mo (×2); H to 1 Mo; C to 1 Mo", "H*": "H to 4 Mo"}, "along_the_path": {"before": {"eV_against_the_top_on_the_structures_mesh": -0.24, "parting_C5–H8_Å": 1.18, "bonded": "C to 2 Mo (×2); H to 1 Mo (×2); C to 1 Mo"}, "top": {"eV_against_the_top_on_the_structures_mesh": 0.0, "parting_C5–H8_Å": 1.62, "bonded": "C to 2 Mo (×2); H to 1 Mo (×2); C to 1 Mo"}, "after": {"eV_against_the_top_on_the_structures_mesh": -0.64, "parting_C5–H8_Å": 3.15, "bonded": "C to 2 Mo (×2); H to 1 Mo; C to 1 Mo; H to 4 Mo"}}, "at_the_top": {"bonds_to_the_slab_Å": {"C1–Mo(s)": [2.26, 2.4], "H2–Mo(s)": [2.06], "C4–Mo(s)": [2.16, 2.32], "C5–Mo(s)": [2.35], "H8–Mo(s)": [1.77]}, "own_bonds_Å": {"C1–H2": 1.15, "C1–H3": 1.11, "C1–C4": 1.47, "C4–C5": 1.44, "C5–H6": 1.1, "C5–H7": 1.09}, "bader_charge_e": -1.04, "bader_charges_e": {"C1": -0.36, "H2": -0.05, "H3": 0.02, "C4": -0.41, "C5": -0.13, "H6": 0.02, "H7": 0.04, "H8": -0.18}, "work_function_eV": {"clean": 4.15, "with_it": 3.96}, "d_band_centre_of_the_bonded_atoms_when_clean_eV": -0.3, "largest_move_of_a_slab_atom_Å": 0.16, "wavenumbers_cm-1": "825i 206 238 280 335 370 401 457 478 563 885 936 987 1015 1053 1132 1233 1406 1415 1682 2436 2827 2968 3059", "structure_Å": "C1 0.00 0.00 1.42; H2 0.51 1.00 1.67; H3 0.43 -0.65 2.22; C4 -1.46 0.09 1.33; C5 -2.27 -0.85 2.06; H6 -1.76 -1.49 2.80; H7 -3.26 -0.53 2.40; H8 -2.97 -2.09 1.29; Mo(s) 0.76 1.45 -0.33; Mo(s) 0.71 -1.37 -0.23; Mo(s) -2.27 -1.45 -0.21; Mo(s) -2.14 1.45 -0.20"}}, "run_times": ["a search for a fragment's poses with the learned potential PET-MAD (116 atoms): 1,007 s on 16 vCPUs (Intel Xeon).", "a search for a step's saddles with the learned potential PET-MAD (116 atoms): 812 s on 16 vCPUs (AMD EPYC).", "rev-vdW-DF2 search for a saddle and its ends in our DFT code, with the learned potential PET-MAD choosing the steps (116 atoms): 1,016 s on 16 vCPUs (AMD EPYC).", "rev-vdW-DF2 relaxation of a slab in our DFT code (108 atoms): 56 s on 16 vCPUs (AMD EPYC).", "rev-vdW-DF2 single point on a slab in our DFT code, with a search for lower electronic states, 3 runs (108 to 116 atoms): 31 to 1,487 s each on 16 vCPUs (AMD EPYC, Intel Xeon).", "r²SCAN+rVV10 single point on a slab in our DFT code, with a search for lower electronic states, 2 runs (108 to 116 atoms): 227 to 303 s each on 16 vCPUs (AMD EPYC, Intel Xeon).", "optB88-vdW single point on a slab in our DFT code, with a search for lower electronic states, 2 runs (108 to 116 atoms): 95 to 111 s each on 16 vCPUs (AMD EPYC, Intel Xeon).", "RPBE single point on a slab in our DFT code, with a search for lower electronic states, 2 runs (108 to 116 atoms): 122 to 207 s each on 16 vCPUs (Intel Xeon).", "searches for saddles and their ends with a learned potential, and not DFT (116 atoms): 21 s on one shared H100.", "rev-vdW-DF2 force constants of an adsorbate by finite differences in our DFT code, 2 runs (116 atoms): 493 to 794 s each on 16 vCPUs (AMD EPYC)."]}